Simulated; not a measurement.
{"formula": "ZrCoZnIn", "space_group": "F-43m", "property": "magnetic ground state among collinear orders", "method": {"name": "r²SCAN", "program": "dft", "known_error": "On metals of V to Ni other than oxides and halides in our tests, it told rightly whether a magnet has a net moment or is an antiferromagnet in 82 of 96, made strong magnets' net moments 14% too large on average, and gave moments to 13 of 22 that have no magnetic order. Its competing phases and elements may have used any of our builds. Put on one zero, their energies agreed within 0.13 meV per atom in nine of ten, but about one magnetic run in fifty ended in another state."}, "notes": ["The moments are spins alone, and a site's is that within a sphere whose radius is about 0.4 of its atom's shortest bond.", "r²SCAN puts the magnetic metals Cr, Fe and Co too low in energy beside many of their compounds, so one that has been made can seem unstable, most of all where that element is among its competing phases.", "Plain r²SCAN's moments in the antiferromagnetic metals that we tested were about right where the measured ones are large, but 1 to 2 μB too high where those are about 2 μB or less. Plain r²SCAN also gives moments, small or large, to many metals that have no magnetic order."], "caution": "Some of these results are doubtful; see the notes after them.", "structure": {"cell": {"a": 6.415}, "sites": [["Zr", "4a", 0, 0, 0], ["Co", "4c", 0.25, 0.25, 0.25], ["Zn", "4d", 0.75, 0.75, 0.75], ["In", "4b", 0.5, 0.5, 0.5]], "relaxed_in": "r²SCAN", "starting_structure": "a calculated one from the Open Quantum Materials Database"}, "values": {"magnetic_order": "antiferromagnetic", "kind_of_order_is_decided_in_this_method": true, "net_moment_μB_per_formula_unit": 0.0, "site_moments_μB": {"Zr": [0.04, -0.04], "Co": [1.37, -1.37]}, "list_of_orders": [{"order": "the ground state's order (spins opposed in half of the Co–Co pairs at 4.53 Å and all at 6.41 Å)", "energy_meV_per_magnetic_atom": -71}, {"order": "spins opposed in 2/3 of the Co–Co pairs at 4.53 Å and 1/3 at 6.41 Å", "energy_meV_per_magnetic_atom": -20}, {"order": "spins opposed in 2/3 of the Co–Co pairs at 4.53 Å and none at 6.41 Å", "energy_meV_per_magnetic_atom": -6.4}, {"order": "parallel spins", "energy_meV_per_magnetic_atom": 0}]}, "ground_state": {"method": "r²SCAN", "program": "dft", "energy_above_hull_meV_per_atom": 121}, "notes_on_the_results": {"notes": ["By their coarse meshes of k-points, the list's energies can be several meV off.", "Spins are opposed in half of the Co–Co pairs at 4.54 Å and in all at 6.42 Å. The spins form alternating (111) layers, 3.7 Å apart.", "This is the lowest state found from five collinear starts. The list's distances and energies, per Co, are from rougher runs with fewer k-points, on the structure relaxed from parallel spins. With the two compared states relaxed and with the full k-points, this state lies 70 meV per Co below parallel spins. The list leaves out the state without moments, which lies at +73.", "In its magnetic order, a distortion strains the crystal by up to 0.3%, which is averaged out in the structure that is given."]}}